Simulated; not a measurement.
{"formula": "YCu3Pd4O12", "space_group": "Im-3", "property": "plasma frequency and Fermi velocity", "method": {"name": "r²SCAN+U (U = 3 eV on Cu)", "program": "The DFT code and BoltzTraP2 26.3.1", "known_error": "In our tests on 28 metals, its plasma frequencies missed the measured ones by 13% in the median and were mostly too high, most of all in the magnets Fe and FeSn, at 1.7 and 2.6 times the measured."}, "notes": ["BoltzTraP2 interpolated the bands from 148 irreducible k-points. The sums over the Fermi surface are at 300 K, without spin–orbit coupling. The plasma frequency is Drude's, unscreened. All electrons are taken to have one mean free path λ, which isn't calculated. Correlations that make electrons heavier are left out.", "These figures depend on the U, and this method can leave a real Mott insulator metallic.", "These are the figures of the magnetic order that is given, and can change much with that order.", "The remaining notes are on the crystal's structure and ground state.", "r²SCAN+U can choose the wrong magnetic order, or give one to a crystal that really has none."], "caution": "The crystal's structure or ground state is in some doubt; see the notes after the results.", "structure": {"cell": {"a": 7.491}, "sites": [["Y", "2a", 0, 0, 0], ["Cu", "6b", 0, 0.5, 0.5], ["Pd", "8c", 0.25, 0.25, 0.25], ["O", "24g", 0, 0.1656, 0.2996]], "relaxed_in": "r²SCAN+U (U = 3 eV on Cu)", "starting_structure": "a calculated one from the Alexandria database"}, "values": {"plasma_frequency_eV": 2.12, "rms_fermi_velocity_1e5_m_per_s": 2.68, "resistivity_times_mean_free_path_1e-16_ohm_m2": 32.6, "spin_polarisation_of_current_percent": 29}, "ground_state": {"method": "r²SCAN+U", "program": "dft", "energy_above_hull_meV_per_atom": 51, "magnetic_order": "ferromagnetic", "kind_of_order_is_decided_in_this_method": false}, "notes_on_the_results": {"notes": ["The mean plasma frequency is 1.71 eV for the majority spin and 1.26 eV for the minority spin, which add in squares. In these sums the two spins have 0.12 and 0.13 states per eV and atom, with root-mean-square velocities of 3.10 and 2.22 × 10⁵ m/s. With one relaxation time, the current's spin polarisation is 29%, in favour of the majority spin.", "The remaining notes are on the crystal's structure and ground state.", "The magnetic order is undecided, since the lowest states are too close to rank with confidence.", "The crystal comes out as a metal with its U, which suits insulators: a U favours moments, and an order of charges or orbitals that would open a gap can be missed."]}, "run_times": {"this_property": ["r²SCAN+U single point with band energies, 5 runs (20 atoms, 8×8×8 k-mesh, spin-polarised): from 21 s (bands at 24 k-points) to 2.8 min (bands at 320 k-points) on 16 vCPUs, summing to 5.5 min.", "BoltzTraP2, band interpolation and Boltzmann transport, 3 runs (20 atoms, 8 bands): from 5 s (24 irreducible k-points) to 5 s (148 irreducible k-points) on 4 vCPUs (AMD EPYC), summing to 15 s.", "Together these used 88 vCPU-minutes."]}}